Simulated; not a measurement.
{"formula": "YAgNpS4", "space_group": "Imma", "property": "refractive index and optical absorption", "method": {"name": "r²SCAN+rVV10 by independent particles, moved to HSE06's gap, without excitons, local fields, phonons or spin–orbit coupling", "program": "dft", "known_error": "We have no test on magnets, and in our tests on 54 other crystals with direct gaps over 1.2 eV, it missed the refractive index measured below the gap by 3% on average."}, "notes": ["Spin–orbit coupling, which is left out, splits a partly filled f shell, and may change the gap and this spectrum markedly.", "The onsets share the error of HSE06's gap. We have no test on such magnets, and in our tests on four magnetic dioxides of actinides HSE06 missed the measured gap by 0.3 eV on average.", "The remaining notes are on the crystal's structure and ground state.", "A partly filled 5f shell has several states in r²SCAN, and a calculation can end in one that is up to 0.1 eV per atom above the lowest, with another gap and another ranking of the magnetic orders.", "The ground state's moments on neptunium are the spins alone, without the orbital moments that spin–orbit coupling brings. The real moments on neptunium, and their order, may be quite different, or they may vanish.", "r²SCAN puts the filled 5f levels of neptunium too high and the empty ones too low, so the real gap may be much wider than r²SCAN's.", "r²SCAN+rVV10 can choose the wrong magnetic order, or give one to a crystal that really has none."], "caution": "Some of these results are doubtful; see the notes after them.", "structure": {"cell": {"a": 7.851, "b": 8.039, "c": 11.134}, "sites": [["Ag", "4e", 0, 0.25, 0.632], ["Y", "4c", 0.25, 0.25, 0.25], ["Np", "4a", 0, 0, 0], ["S", "8h", 0, 0.0153, 0.2403], ["S", "8i", 0.2332, 0.25, 0.0044]], "relaxed_in": "r²SCAN+rVV10", "starting_structure": "a calculated one from the Alexandria database"}, "values": {"refractive_index_at_long_wavelengths": 2.46, "electronic_permittivity": 6.04, "refractive_index_at_589_nm": 2.66, "refractive_index_at_589_nm_by_polarisation": {"along a": 2.57, "along b": 2.76, "along c": 2.64}, "birefringence_at_long_wavelengths": 0.116, "birefringence_at_589_nm": 0.197, "abbe_number": null, "onset_of_direct_absorption_at_1_per_μm_eV": 2.68, "onset_above_band_gap_eV": 0.29, "onset_of_direct_absorption_at_10_per_μm_eV": 2.79, "direct_absorption_at_589_nm_per_μm": 0, "efficiency_of_an_ideal_solar_cell_0.5_μm_thick_by_direct_absorption_percent": 9.2}, "ground_state": {"method": "r²SCAN+rVV10", "program": "dft", "energy_above_hull_meV_per_atom": 46, "magnetic_order": "antiferromagnetic", "kind_of_order_is_decided_in_this_method": false}, "notes_on_the_results": {"notes": ["Every transition is moved up by 1.33 eV, which makes the least direct gap 2.40 eV, as in HSE06. That is also its band gap, to within 0.02 eV.", "The transition across r²SCAN+rVV10's least direct gap is forbidden or nearly so: its Kane energy 2|p|²/m is under 0.01 eV. The first transition at that point whose mean Kane energy is 1 eV or more lies 0.73 eV higher.", "The polarisations' onsets lie close together: their spread, from where one reaches 1 per μm to where all do, is 0.05 eV.", "Up to 9 eV, the mean ε₂, smoothed by 0.1 eV, has a peak of 7.1 at 5.2 eV.", "The mean index rises by 0.2594 from 656 to 486 nm, for an Abbe number of 6.4, which doesn't count, since the crystal absorbs at or near those wavelengths.", "Sunlight (AM1.5G) offers 7.6 mA/cm² above the band gap of 2.39 eV, of which a film 500 nm thick on a mirror, with no reflection at its front, absorbs 4.8. With only the radiative loss of a perfect absorber with that gap, a film's efficiency would be 9.2%. That is as uncertain as the absorption near the edge.", "The shift exceeds the gap that it corrects, so the strength of the absorption near the edge is uncertain. Where that absorption is strong, the index is uncertain too, even at long wavelengths. In a magnet one shift for all transitions is crude, and those within an ion's own shell, which colour many such crystals, are missing. With Np, spin–orbit coupling could lower the edge by anything from almost nothing to about 1.2 eV, and no value from this spectrum is corrected for that. If p, d or f levels of Np form a band edge, spin–orbit coupling mixes them, which can brighten a weak or forbidden transition, though not one that parity forbids. r²SCAN+rVV10 misplaces the f levels of Np, so the transitions from or to them are unreliable.", "The remaining notes are on the crystal's structure and ground state.", "The magnetic order is undecided, since the states that were compared may fill their orbitals differently.", "An earlier run with moments ended about 13 meV per atom below the ground state that is given, in a state of the electrons that the final runs didn't find again. So the crystal's energy is probably too high by about that, and the differences between its magnetic orders are in doubt."]}, "run_times": {"this_property": ["HSE06 single point with band energies, 2 runs (28 atoms, 18 k-points, bands at 6 k-points, spin-polarised): 11 to 15 min each on 32 vCPUs (Intel Xeon).", "PBEsol+U single point, 2 runs (28 atoms, 4 k-points, spin-polarised): 51 to 85 s each on 4 vCPUs (Intel Xeon).", "PBEsol+U search for the lowest filling of the orbitals (28 atoms, 4 k-points, spin-polarised, light settings): 4.0 min on 4 vCPUs (Intel Xeon).", "r²SCAN+rVV10 single point with independent-particle optics, 2 runs (28 atoms, 72 k-points, spin-polarised): 1.9 min (1 k-point for the optics, 110 empty bands) and 49 min (196 empty bands, k·p interpolation between the k-points) on 16 vCPUs (Intel Xeon).", "Together these used 28 vCPU-hours."]}}